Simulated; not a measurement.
{"material": "amorphous Ta₆₈Hf₁₈Y₁₄ oxide", "nominal_atomic_percent": {"Hf": 5.5, "O": 69.42, "Ta": 20.8, "Y": 4.28}, "how_its_cells_were_made": "The learned potential PET-MAD-S 1.6 cooled 6 melts of about 100 atoms (starting temperature 4200 to 4500 K) at 93 to 99 K/ps, with its pressure corrected to DFT's, to 45% of their starting temperature, and then to 300 K in a few ps. VASP, in r²SCAN+rVV10 without spin, then relaxed each glass's atoms and volume at 0 K. Springs kept the hot anions from pairing. So fast a quench leaves more disorder than a real glass has, and the composition may really crystallise or unmix.", "cell": "Number 1 of 6. One cell's values scatter about the glass's.", "atoms_in_the_cell": {"Hf": 6, "O": 68, "Ta": 20, "Y": 4}, "structure": {"method": "A learned potential's quench, last relaxed in r²SCAN+rVV10 by our DFT code.", "cubic_cell_side_angstrom": 10.833, "positions_angstrom": {"Hf": [[7.39, 9.01, 3.61], [10.77, 4.97, 1.32], [4.24, 6.35, 8.66], [1.34, 5.83, 7.55], [1.0, 9.94, 4.06], [9.73, 7.28, 9.44]], "O": [[0.32, 3.98, 7.35], [1.66, 1.3, 7.13], [4.45, 2.58, 9.54], [2.54, 9.42, 7.22], [5.39, 7.76, 7.72], [5.52, 5.84, 5.41], [9.96, 6.61, 0.68], [6.61, 0.25, 3.86], [6.98, 3.44, 10.39], [9.02, 10.12, 3.08], [1.93, 2.31, 2.68], [10.76, 10.18, 8.39], [7.99, 0.72, 5.88], [9.97, 7.16, 4.8], [3.88, 4.56, 0.65], [4.11, 4.04, 3.65], [9.25, 5.75, 6.8], [4.19, 1.93, 5.77], [2.73, 9.97, 9.95], [2.83, 9.3, 3.04], [0.9, 5.65, 5.51], [10.08, 2.13, 1.63], [4.09, 7.23, 1.35], [5.81, 6.89, 10.08], [9.72, 3.27, 5.08], [0.65, 1.17, 10.19], [5.68, 9.82, 9.63], [1.8, 8.23, 5.05], [3.21, 6.35, 6.92], [6.18, 1.65, 7.61], [1.84, 3.19, 5.19], [0.17, 7.64, 7.69], [0.47, 8.17, 2.89], [10.44, 9.59, 5.62], [4.53, 1.55, 2.92], [7.77, 8.53, 5.51], [9.64, 3.04, 9.79], [0.06, 5.59, 9.2], [5.35, 8.4, 3.81], [7.8, 3.68, 7.74], [0.2, 8.61, 10.33], [8.66, 0.78, 10.35], [7.46, 1.91, 2.07], [2.41, 7.3, 9.13], [2.66, 4.7, 8.9], [10.58, 5.3, 3.27], [8.09, 8.16, 10.54], [8.43, 5.65, 9.46], [5.0, 10.33, 6.01], [0.06, 1.03, 4.68], [8.37, 8.26, 8.07], [7.93, 5.17, 4.18], [0.72, 10.66, 2.03], [9.85, 1.87, 7.46], [2.53, 0.38, 4.71], [6.49, 2.84, 4.85], [3.97, 0.56, 8.31], [1.83, 5.71, 2.11], [5.29, 4.73, 8.17], [2.86, 1.64, 0.24], [5.91, 1.17, 0.16], [6.29, 9.63, 1.85], [4.21, 10.5, 1.17], [8.81, 4.31, 1.24], [1.21, 3.62, 0.39], [5.82, 5.46, 2.46], [8.07, 7.62, 2.4], [3.25, 6.55, 3.93]], "Ta": [[1.02, 1.48, 1.26], [5.89, 0.69, 2.02], [6.64, 8.34, 9.16], [1.55, 9.0, 8.95], [9.62, 5.17, 5.0], [6.19, 3.22, 8.65], [8.41, 2.54, 0.49], [1.26, 6.78, 3.96], [0.41, 2.28, 6.09], [4.28, 0.5, 10.15], [3.23, 0.25, 6.63], [4.35, 8.87, 2.23], [3.19, 2.34, 4.15], [9.45, 8.23, 6.28], [6.22, 1.07, 5.77], [3.77, 5.59, 2.33], [6.09, 4.64, 4.24], [10.07, 0.92, 9.06], [9.44, 4.36, 8.38], [2.92, 3.52, 10.32]], "Y": [[7.52, 6.17, 0.84], [8.82, 1.34, 3.91], [4.23, 7.84, 5.68], [9.81, 8.8, 1.45]]}}, "density": {"method": "The volume that VASP's r²SCAN+rVV10 gave after the learned potential's quench.", "known_error": "It was 4% from the measured density (root mean square) in 45 oxide glasses and dense films.", "g_per_cm3": 8.01}, "thermal_conductivity": {"method": "Calculated by the harmonic theory of Allen and Feldman, in r²SCAN+rVV10 without spin, by our plane-wave PAW DFT code. That relaxed the cell's atoms again at its volume, to 0.003 eV/Å, and found its force constants by perturbation theory, at 500 eV and Γ. They were interpolated to 4×4×4 wavevectors, with the long-ranged forces of the Born charges. A mode's diffusivity sums its couplings to the others by the heat flux, and we gave that sum's delta function a Gaussian's standard deviation of 1.1 meV, which is four spacings of the lower half of the modes. The modes have Bose–Einstein statistics, and the structure is frozen at every temperature. Anharmonicity, the long free paths of sound waves, any electrons' heat and a film's interfaces are left out.", "known_error": "It usually reads low, and it failed its check on films. For about 55 bulk oxide glasses at room temperature, it gave a median 0.8 of the measured value, and 0.65 to 1.1 for eight in ten. About a quarter of those were measured as diffusivities, which we multiplied by our own heat capacities. For 19 oxide and nitride films the median was 0.8 too, but that range was 0.5 to 1.6, and it predicted the changes between one laboratory's films no better than assuming none. In–Zn and In–Ga–Zn oxides read 0.45 to 0.75, and no oxide of Hf or Zr could be checked. Other temperatures are nearly unchecked, and the cold values can be much lower still, as Si₃N₄'s was at 100 K.", "at_300_k_w_per_m_k": 0.766, "along_x_y_and_z_at_300_k_w_per_m_k": [0.818, 0.728, 0.753], "by_temperature_w_per_m_k": {"100 K": 0.384, "150 K": 0.525, "200 K": 0.63, "250 K": 0.709, "300 K": 0.766, "400 K": 0.84, "500 K": 0.883, "600 K": 0.909}}, "dielectric_response": {"method": "Perturbation theory in r²SCAN+rVV10 by our DFT code, on a shifted 2×2×2 mesh, with the ions' part from the harmonic modes at Γ. One soft mode can dominate that part in a cell.", "known_error": "These weren't themselves checked against measurements. In 356 oxide cells both constants were a median 2% above those of a method in VASP, whose static constant erred by about 25% against measured oxides. That one was 1.6 to 1.8 times too high for five of nine films with much La or Zr, and only 0.4 to 0.6 of the four highest measured constants, those of Nb₂O₅, SrTa₂O₆, LaLuO₃ and a bismuth borate.", "electronic_dielectric_constant": 4.43, "static_dielectric_constant": 22.6, "mean_born_charges_e": {"Hf": 5.17, "O": -2.51, "Ta": 6.14, "Y": 4.2}}, "run_times": ["r²SCAN+rVV10 relaxation, perturbation theory with a field and Allen–Feldman sums in our DFT code (98 atoms): 619 s on 16 vCPUs (AMD EPYC)."]}